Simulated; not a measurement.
{"formula": "Hg4SeS3", "space_group": "Pmn2_1", "property": "effective masses", "method": {"name": "HSE06 with spin–orbit coupling and without phonons, as the bare bands' conductivity masses, averaged over each edge's carriers at 300 K", "program": "dft"}, "caution": "Some of these results are doubtful; see the notes after them.", "structure": {"cell": {"a": 8.417, "b": 7.297, "c": 6.884}, "sites": [["Hg", "2a", 0, 0.1611, 0], ["Hg", "2a", 0, 0.8212, 0.4847], ["Hg", "4b", 0.2442, 0.6625, 0.9818], ["Se", "2a", 0, 0.1648, 0.6124], ["S", "2a", 0, 0.8288, 0.1124], ["S", "4b", 0.2486, 0.3342, 0.1105]], "relaxed_in": "r²SCAN+rVV10", "starting_structure": "a calculated one from the Alexandria database"}, "values": {"electron_mass_mₑ": 0.047, "electron_mass_in_the_lightest_direction_mₑ": 0.047, "electron_mass_in_the_heaviest_direction_mₑ": 0.048, "electron_density_of_states_mass_mₑ": 0.041, "effective_density_of_conduction_states_at_300_K_per_cm3": 2.1e+17, "hole_mass_mₑ": 1.1, "hole_mass_in_the_lightest_direction_mₑ": 0.95, "hole_mass_in_the_heaviest_direction_mₑ": 1.3, "hole_density_of_states_mass_mₑ": 1.0, "effective_density_of_valence_states_at_300_K_per_cm3": 2.6e+19}, "ground_state": {"method": "r²SCAN+rVV10", "program": "dft", "energy_above_hull_meV_per_atom": 42, "magnetic_order": "none"}, "notes_on_the_results": {"notes": ["Electrons at 300 K, from the DFT code's levels in HSE06, with spin–orbit coupling. The sums are on a k-mesh of 114,048 points, calculated only where there are carriers. HSE06's levels were found at 65 distinct points, and give a gap of 0.31 eV. The electrons lie in one valley at Γ.", "Over all their valleys, the conductivity mass is 0.047 mₑ along a, 0.047 along b and 0.048 along c, with a harmonic mean of 0.047. The density-of-states mass is 0.041 mₑ, and so the complexity factor is 0.8, which is that mass over the conductivity mass's harmonic mean in all three directions, both unrounded, to the power 3/2. Among the calculated states within 0.1 eV of the edge, the next band lies at least 1.76 eV higher at the same wavevector.", "By our limits, HSE06 was made self-consistent on a thinned k-mesh here. In our tests such a mesh left light masses up to 18% off where the direct gap was under 0.8 eV.", "The least direct gap is only 0.31 eV. Light masses often go nearly as that gap, and then share HSE06's error in it. Their mean at 300 K can be well above the mass at the edge itself.", "Holes at 300 K, from the DFT code's levels in HSE06, with spin–orbit coupling. The sums are on a k-mesh of 6,400 points, calculated only where there are carriers. HSE06's levels were found at 230 distinct points, and give a gap of 0.31 eV. The holes lie in one valley at Γ.", "Over all their valleys, the conductivity mass is 0.95 mₑ along a, 1.06 along b and 1.27 along c, with a harmonic mean of 1.08. The density-of-states mass is 1.01 mₑ, and so the complexity factor is 0.9, which is that mass over the conductivity mass's harmonic mean in all three directions, both unrounded, to the power 3/2. Among the calculated states within 0.1 eV of the edge, the next band lies at least 0.03 eV lower at the same wavevector.", "These values aren't quite converged: between two k-meshes the masses differ by up to 6%, and the complexity factors by up to 7%.", "The remaining notes are on the crystal's structure and ground state.", "The ground state's bands, in r²SCAN+rVV10, touch or overlap only slightly, and that functional can close a real gap."], "on_the_method": {"known_error": "We have no test on so narrow a gap, and in our tests on 15 crystals without moments and with gaps over 1 eV, HSE06's electron masses were typically 10% from the measured ones, while holes' are less sure."}}, "run_times": {"this_property": ["HSE06 single point with band energies, 3 runs (16 atoms, 32 k-points): from 34 s (bands at 2 k-points) to 49 s (bands at 4 k-points) on 32 vCPUs (AMD EPYC), summing to 2.1 min.", "r²SCAN single point with band energies, 2 runs (16 atoms, 3×3×3 k-mesh, bands at 34 k-points): 17 to 20 s each on 16 vCPUs (AMD EPYC).", "HSE06+SOC single point with band energies, 47 runs (16 atoms, 8 k-points): from 2.6 min (bands at 4 k-points) to 6.6 min (bands at 8 k-points) on 32 vCPUs (AMD EPYC), summing to 3.8 h.", "Together these used 123 vCPU-hours."]}}